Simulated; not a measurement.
{"formula": "InCr(BF4)F2", "space_group": "P1", "property": "surface energy and band edges", "of": {"face": "(0 1 0)", "terminations": ["half a plane of In, with F at 0.54 Å beneath it as cut", "half a plane of In, with F at 0.86 Å beneath it as cut"]}, "method": {"name": "r²SCAN+U (U = 1 eV on Cr) on a slab", "program": "dft"}, "notes": ["The cut leaves half of one plane on each side, and a face that ends in a whole plane can have very different values.", "The cut breaks 3.6 Cr–F (2.05 Å) and 3.6 In–F (2.22 to 2.27 Å) bonds per nm², besides 1.8 In–F (2.61 Å) contacts, for the two new faces together.", "The slab's two sides differ, so its energy and stress are their means, and any pair of numbers is in the order of the terminations.", "With a U, the d or f electrons at a face may have several states, and no other was sought.", "The slab is bare and stoichiometric. A learned potential (PET-OMat) chose its cut.", "The remaining notes are on the crystal's structure and ground state.", "In our tests on five chlorides and bromides, the gap in r²SCAN with a U was up to 1.5 eV too narrow. We have tested no fluoride, whose gap may be several eV too narrow.", "r²SCAN+U can choose the wrong magnetic order, or give one to a crystal that really has none."], "caution": "Some of these results are doubtful; see the notes after them.", "structure": {"cell": {"a": 4.822, "b": 5.489, "c": 5.922, "alpha": 96.1, "beta": 100.01, "gamma": 104.5}, "sites": [["In", "1a", 0, 0, 0], ["Cr", "1a", 0.2692, 0.7944, 0.6004], ["B", "1a", 0.6797, 0.3293, 0.461], ["F", "1a", 0.0164, 0.8353, 0.3279], ["F", "1a", 0.459, 0.4487, 0.4368], ["F", "1a", 0.5255, 0.7656, 0.8785], ["F", "1a", 0.5902, 0.1038, 0.5623], ["F", "1a", 0.7515, 0.2659, 0.2523], ["F", "1a", 0.9331, 0.4835, 0.6244]], "relaxed_in": "r²SCAN+U (U = 1 eV on Cr)", "starting_structure": "a calculated one from the Alexandria database", "slab": {"atoms": 72, "thickness_A": 21.0, "surface_cell": {"a": 5.92, "b": 9.64, "gamma": 100.0}}}, "values": {"mean_surface_energy_J_per_m2": null, "ionisation_energy_eV": null, "electron_affinity_eV": null}, "ground_state": {"method": "r²SCAN+U", "program": "dft", "energy_above_hull_meV_per_atom": 92, "magnetic_order": "ferromagnetic", "kind_of_order_is_decided_in_this_method": false}, "notes_on_the_results": {"notes": ["As cut, the slab has an electric field inside, from a polar cut or from charge that passes between its sides, and it wasn't relaxed. Another termination of this face needn't have one. Such a field tilts a slab's levels, and makes its energy depend on its thickness. So its figures are unreliable, and none is given as a value.", "The remaining notes are on the crystal's structure and ground state.", "The lowest calculated mixture of competing phases rests on the fitted energy of Cr, with which that metal's compounds are usually off by 0.1 eV for each of its atoms, and seldom by over 0.3. Alloys and other metal-rich compounds of Cr are left out in r²SCAN+U, and one of them might lower the mixture.", "The magnetic order is undecided, since the lowest states are too close to rank with confidence.", "The gap depends on the order: in r²SCAN+U and on the same k-points, another state, with opposed spins and no net moment, has a gap that is 0.15 eV wider."], "on_the_method": {"known_error": "None applies, since it gives no value."}}, "run_times": {"this_property": ["The learned potential PET-OMat, first guess at the structure, which DFT may not use (9 atoms): 11 s on 4 vCPUs (Intel Xeon).", "The learned potential PET-OMat, screening and relaxations of candidate slabs, 6 runs (at most 96 atoms): from 1.8 min (1 face) to 7.5 min (12 faces) on 16 vCPUs (AMD EPYC), summing to 18 min.", "r²SCAN+U single point, 22 runs (spin-polarised): from 13 s (18 atoms, 60 k-points) to 18 min (54 atoms, 63 k-points, cell with vacuum) on 16 vCPUs (AMD EPYC), summing to 84 min.", "r²SCAN+U single point, 4 runs (9 atoms, spin-polarised): from 17 s (72 k-points) to 25 s (96 k-points) on 4 vCPUs (AMD EPYC), summing to 87 s.", "r²SCAN+U single point with band energies (9 atoms, 60 k-points, bands at 1 k-point, spin-polarised): 19 s on 4 vCPUs (AMD EPYC).", "HSE06 single point with band energies (9 atoms, 60 k-points, bands at 5 k-points, spin-polarised): 21 s on 16 vCPUs (AMD EPYC).", "Together these used 28 vCPU-hours.", "These runs were for 7 cuts of its faces together."]}}